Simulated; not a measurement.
{"formula": "MgSnGe2Cl8", "space_group": "P-1", "property": "one free layer's structure and bands, and the energy to peel it off the crystal", "method": {"name": "r²SCAN+rVV10, with HSE06 for the gap that is marked so", "program": "dft", "known_error": "In our tests its exfoliation energies lay within the wide scatter of measurements for three crystals and 35% under the one measurement for a fourth, the gaps of 11 monolayers were on average a fifth narrower than tunnelling spectra give on a substrate (which itself narrows them), and the ionisation energies of three dichalcogenides were within 0.15 eV of the usual values on a substrate, so that with the narrow gaps their affinities came out 0.4 to 0.6 eV too large, while wide-gap BN's ionisation energy was 1.5 eV too small. Those tests were all without HSE06."}, "notes": ["Energies are for each Å² that the layer has in the crystal.", "Here k is in the reciprocal vectors of the layer's cell.", "The layer's other figures leave out spin–orbit coupling.", "The layer was relaxed with about 14 Å of vacuum between its images, keeping its symmetry, and wasn't tested for distortions or unstable vibrations. Its cell is converged to about 0.3% by its stress, with any steps made between relaxations in fixed cells.", "The space group and the ground state are the bulk crystal's, as are the sizes of the errors in the later notes, though their warnings about the method hold for the layer too.", "The remaining notes are on the crystal's structure and ground state.", "The gap of a halide in r²SCAN+rVV10 is typically 25 to 35% too narrow, by our tests."], "caution": "Some of these results are doubtful; see the notes after them.", "structure": {"free_layer": {"layer_group_in_its_standard_setting": "p-1", "cell": {"a": 5.747, "b": 7.796, "gamma": 97.55}, "columns": ["element", "x", "y", "height_Å"], "atoms": [["Mg", 0.0, 0.0, 0.0], ["Sn", 0.0, 0.5, 0.0], ["Ge", 0.5037, 0.786, -2.807], ["Ge", 0.4964, 0.214, 2.807], ["Cl", 0.2541, 0.5313, -2.519], ["Cl", 0.2307, 0.962, -2.17], ["Cl", 0.8071, 0.1992, -1.262], ["Cl", 0.6834, 0.7489, -0.651], ["Cl", 0.3166, 0.2511, 0.651], ["Cl", 0.1929, 0.8008, 1.262], ["Cl", 0.7693, 0.038, 2.17], ["Cl", 0.7459, 0.4687, 2.519]], "relaxed_in": "r²SCAN+rVV10"}, "bulk_crystal": {"cell": {"a": 5.908, "b": 6.652, "c": 8.063, "alpha": 88.38, "beta": 91.74, "gamma": 87.55}, "sites": [["Mg", "1a", 0, 0, 0], ["Sn", "1b", 0, 0, 0.5], ["Ge", "2i", 0.4758, 0.4425, 0.7654], ["Cl", "2i", 0.2104, 0.8209, 0.7863], ["Cl", "2i", 0.2247, 0.315, 0.9603], ["Cl", "2i", 0.2819, 0.8858, 0.2332], ["Cl", "2i", 0.2619, 0.3489, 0.5298]], "relaxed_in": "r²SCAN+rVV10", "starting_structure": "a calculated one from the Alexandria database"}}, "values": {"exfoliation_energy_meV_per_Å2": 16.8, "exfoliation_energy_meV_per_atom": 67, "exfoliation_energy_without_relaxing_the_layer_meV_per_Å2": 23.5, "layer_band_gap_eV": 3.28, "layer_gap_is_direct": null, "layer_least_direct_gap_eV": 3.32, "layer_least_direct_gap_at": "Γ", "layer_band_gap_hse06_eV": 3.89, "layer_band_gap_with_spin_orbit_eV": 3.23, "layer_ionisation_energy_eV": 6.34, "layer_electron_affinity_eV": 3.06, "layer_magnetic_order": "none", "layer_thickness_between_outermost_nuclei_Å": 5.61, "layer_strain_when_freed_percent": {"least": -8.2, "greatest": 1.6}, "layer_spacing_in_the_crystal_Å": 6.64, "shortest_contact_between_layers_Å": 2.92}, "ground_state": {"method": "r²SCAN+rVV10", "program": "dft", "energy_above_hull_meV_per_atom": 65, "magnetic_order": "none"}, "notes_on_the_results": {"notes": ["The layer's gap comes out indirect, with its valence top at a point near k = (0.13, −0.38) and its conduction bottom at Γ, but by under 0.1 eV, too little for the method to settle.", "In HSE06, by the DFT code, at the same positions and without spin–orbit coupling, the layer's gap is 3.89 eV, direct or nearly so. The crystal's gap in HSE06 is 3.63 eV.", "In the DFT code's r²SCAN+rVV10, the layer's gap is 3.23 eV with spin–orbit coupling and 3.28 eV without.", "The shortest contact between the crystal's layers is Ge–Cl, which may be partly a chemical bond, unlike those in the van der Waals crystals of our tests."]}, "run_times": {"this_property": ["r²SCAN+rVV10 single point, 11 runs (12 atoms): from 11 s (48 k-points) to 30 s (12 k-points, cell with vacuum) on 4 vCPUs (Intel Xeon), summing to 3.7 min.", "r²SCAN+rVV10 single point, 3 runs (12 atoms, 48 k-points): 6 to 10 s each on 16 vCPUs (Intel Xeon), summing to 22 s.", "r²SCAN+rVV10 relaxation in a fixed cell, 9 runs (12 atoms, 12 k-points, cell with vacuum): from 12 s to 22 s (both of those: 6 steps) on 16 vCPUs, summing to 2.1 min.", "r²SCAN+rVV10 single point with band energies, 4 runs (12 atoms, 12 k-points, cell with vacuum): from 12 s (bands at 29 k-points) to 42 s (bands at 79 k-points) on 16 vCPUs (Intel Xeon), summing to 96 s.", "HSE06 single point with band energies (12 atoms, 8 k-points, bands at 4 k-points, cell with vacuum): 41 s on 32 vCPUs (Intel Xeon).", "HSE06 single point with band energies (12 atoms, 20 k-points, bands at 4 k-points): 47 s on 16 vCPUs (Intel Xeon).", "r²SCAN+rVV10+SOC single point with band energies (12 atoms, 12 k-points, bands at 13 k-points, cell with vacuum): 23 s on 16 vCPUs (Intel Xeon).", "Together these used 2.0 vCPU-hours."]}}